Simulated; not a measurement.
{"formula": "Hf3Zn3N", "space_group": "Fd-3m", "property": "a calculation that gave no result", "of": {"calculation": "the Boltzmann equation for a metal", "settings": {"spin-orbit": true, "functional": "PBEsol"}}, "method": {"name": "An attempt at harmonic phonons and their coupling to the electrons by linear response in PBEsol, with spin–orbit coupling, and then at the Boltzmann equation", "program": "dft"}, "structure": {"origin_choice": 2, "cell": {"a": 11.941}, "sites": [["Hf", "48f", 0.4385, 0.125, 0.125], ["Zn", "16c", 0, 0, 0], ["Zn", "32e", 0.2065, 0.2065, 0.2065], ["N", "16d", 0.5, 0.5, 0.5]], "relaxed_in": "r²SCAN", "starting_structure": "a calculated one from the Materials Project"}, "ground_state": {"method": "r²SCAN", "program": "dft", "energy_above_hull_meV_per_atom": 0, "magnetic_order": "none"}, "notes_on_the_results": {"notes": ["It was stopped before it finished."]}, "run_times": {"this_calculation": ["PBEsol single point, 2 runs (28 atoms): 7 s (3×3×3 k-mesh) and 26 s (6×6×6 k-mesh) on 4 vCPUs (Intel Xeon 6975P-C).", "PBEsol relaxation (28 atoms, 5×5×5 k-mesh, 5 steps): 22 s on 4 vCPUs (AMD EPYC 9R45).", "PBEsol+SOC DFPT electron–phonon coupling with its ground state, Boltzmann resistivity and Eliashberg equations, unfinished (28 atoms, 108 k-points, 4-point q-mesh): 20 h on 60 vCPUs (Intel Xeon).", "Together these used 1200 vCPU-hours."]}}